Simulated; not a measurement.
{"formula": "La5Nb2O12", "space_group": "C2/m", "property": "pair of antisites", "of": {"defect": "La and Nb on each other's sites", "charge": 0}, "method": {"name": "r²SCAN supercell, relaxed in a fixed cell", "program": "dft", "known_error": "It wasn't checked against measurement; in our tests larger cells changed it by up to 0.52 eV, and may change it by more where the two atoms aren't neighbours or leave their sites."}, "notes": ["Only the neutral defect was calculated, though in a crystal with a gap a charged one may cost less.", "An element's sites are numbered in the order in which the structure lists them.", "The remaining notes are on the crystal's structure and ground state.", "r²SCAN can choose the wrong magnetic order, or give one to a crystal that really has none."], "caution": "Some of these results are doubtful; see the notes after them.", "structure": {"cell": {"a": 12.962, "b": 6.118, "c": 7.857, "beta": 107.49}, "sites": [["La", "2a", 0, 0, 0], ["La", "4i", 0.3078, 0, 0.1408], ["La", "4i", 0.3085, 0, 0.6691], ["Nb", "4h", 0, 0.2334, 0.5], ["O", "4i", 0.0016, 0, 0.6853], ["O", "4i", 0.4989, 0, 0.6723], ["O", "8j", 0.1561, 0.2496, 0.0789], ["O", "8j", 0.1577, 0.261, 0.5776]], "relaxed_in": "r²SCAN", "starting_structure": "a calculated one from the Alexandria database"}, "values": {"energy_to_exchange_two_nearby_atoms_eV": null}, "ground_state": {"method": "r²SCAN", "program": "dft", "energy_above_hull_meV_per_atom": 13, "magnetic_order": "antiferromagnetic"}, "notes_on_the_results": {"notes": ["Another defect let the crystal relax to a form that is 5 meV per atom lower, so the crystal is unstable at 0 K.", "Its energy isn't settled. It changes the moments of atoms over 5.1 Å away by up to 0.4 μB, so the supercell has left the crystal's magnetic state. In a supercell of 76 atoms that repeats every 10.0 Å, the calculation gave 2.98 eV for the exchange of La2–Nb (3.55 Å). The swap is set against the supercell relaxed without it, which lies 0.18 eV under the undistorted crystal. The cell's net moment changed by 2.00 μB. A lone swap's energy in this crystal may be very different, so nothing here counts as a value. A learned potential (PET-OMat) finds the crystal itself ready to distort, as DFT does, so DFT started from the undistorted crystal. Other minima weren't looked for, and one may be lower.", "The remaining notes are on the crystal's structure and ground state.", "Where a spin is spread over several atoms, as here, the gap in r²SCAN was typically about half of HSE06's in our tests."]}, "run_times": {"this_property": ["The learned potential PET-OMat, relaxations of a supercell with an antisite pair (76 atoms, 4 defect positions): 40 s on 16 vCPUs (AMD EPYC).", "r²SCAN relaxation in a fixed cell, 5 runs (76 atoms, 8 k-points, spin-polarised): from 3.2 min (10 steps) to 6.3 min (20 steps) on 16 vCPUs (AMD EPYC), summing to 26 min.", "r²SCAN single point, 12 runs (spin-polarised): from 18 s (38 atoms, 16 k-points) to 2.1 min (76 atoms, 18 k-points) on 16 vCPUs (AMD EPYC), summing to 15 min.", "Together these used 11 vCPU-hours.", "Its runs, timed or not, include those on the perfect crystal."]}}